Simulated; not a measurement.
{"formula": "K2SrPuF8", "space_group": "I-4m2", "property": "relaxed structure and formation energy", "method": {"name": "r²SCAN+U (U = 1 eV on Pu)", "program": "dft", "known_error": "On 18 oxides and halides of Np and Pu in our tests, each left out of the fit of its elements' energies, it missed measured formation enthalpies by 0.04 eV per atom on average, but, partly against estimated enthalpies, it put some halides 0.05 to 0.27 too low."}, "notes": ["A learned potential took the relaxation's first steps, and DFT finished it. No distortion of lower symmetry was looked for, except any that an order of spins or orbitals brings, so the crystal may be unstable against one.", "The values with spin–orbit coupling rest on a further run, with no atom moved and the spins started along c. All the others leave it out.", "The hull is built from a list of measured and predicted phases of these elements, in the same method. Most of those were relaxed by a learned potential and then loosely by DFT, which in a few left the potential's cell as it was.", "The energies of the metals with a U, and of O₂, F₂ and Cl₂, each have a shift that is fitted to measured formation enthalpies.", "The density takes Pu's mass number as 244.", "A label such as K1 counts that element's sites, in the structure's order.", "The formation energy is relative to bcc K, fcc Sr (ferromagnetic in r²SCAN, unlike the real metal; the moments lower that metal by about 8 meV per Sr atom), Pu's fitted energy and F₂'s fitted energy.", "Our list of phases has no other structure of this formula, so none was compared.", "The moments on plutonium are the spins alone, without the orbital moment, which opposes the spin and is usually as large or larger. The real moments on plutonium, and their order, may be quite different, or they may vanish.", "Plutonium has no stable isotope, so this crystal is radioactive.", "The formation energy isn't corrected for spin–orbit coupling.", "In our tests on NpO₂ and PuO₂, the gap in r²SCAN+U was 0.9 to 1.4 eV too narrow (against the measured gaps in McCleskey et al., J. Appl. Phys. 113, 013515, 2013).", "With spin–orbit coupling a gap in r²SCAN+U is usually too narrow, so it needn't be nearer the real one than the gap without.", "r²SCAN+U can choose the wrong magnetic order, or give one to a crystal that really has none."], "caution": "Some of these results are doubtful; see the notes after them.", "structure": {"cell": {"a": 5.897, "c": 11.301}, "sites": [["K", "2a", 0, 0, 0], ["K", "2c", 0, 0.5, 0.25], ["Sr", "2b", 0, 0, 0.5], ["Pu", "2d", 0, 0.5, 0.75], ["F", "16j", 0.2143, 0.27, 0.6326]], "relaxed_in": "r²SCAN+U (U = 1 eV on Pu)", "before_relaxation": {"source": "a calculated one from the Alexandria database", "space_group": "I-4m2", "cell": {"a": 5.965, "c": 11.453}, "sites": [["K", "2a", 0, 0, 0], ["K", "2c", 0, 0.5, 0.25], ["Sr", "2b", 0, 0, 0.5], ["Pu", "2d", 0, 0.5, 0.75], ["F", "16j", 0.2123, 0.2715, 0.6327]]}}, "values": {"formation_energy_eV_per_atom": -3.759, "energy_above_hull_meV_per_atom": 5, "band_gap_eV": 2.51, "gap_is_direct": false, "least_direct_gap_eV": 2.53, "density_g_per_cm3": 4.75, "volume_Å3_per_atom": 16.37, "magnetic_order": "ferromagnetic", "kind_of_order_is_decided_in_this_method": false, "net_moment_μB_per_formula_unit": 4.0, "band_gap_with_spin_orbit_eV": 2.41, "dimensions_of_bonding": 3, "is_polar": false, "nearest_neighbours_Å": {"Pu–F": 2.28, "Sr–F": 2.53, "K–F": 2.63}, "neighbours": {"K1": "8 F at 2.63 Å [KF₈ cube]", "K2": "8 F at 2.67 Å [KF₈ cube]", "Sr": "8 F at 2.53 Å [SrF₈ cube]", "Pu": "8 F at 2.28 Å [PuF₈ cube]", "F": "1 Pu at 2.28 Å, 1 Sr at 2.53 Å and 2 K at 2.63 and 2.67 Å"}, "lowest_mixture_of_other_formulas": [{"formula": "K2PuF6", "space_group": "Immm", "share_of_atoms": 0.75, "formation_energy_eV_per_atom": -3.601, "structure_is_by_analogy": true}, {"formula": "SrF2", "space_group": "Fm-3m", "share_of_atoms": 0.25, "formation_energy_eV_per_atom": -4.254, "structure_is_from": "the Materials Project"}], "energy_above_that_mixture_meV_per_atom": 5}, "notes_on_the_results": {"notes": ["The lowest orders that were compared lie within 1 meV per magnetic atom of each other, so in this method the crystal would order only below about 10 K, if at all, unless other pairs of spins couple more strongly.", "Through its 8 F, Sr shares edges with 4 Pu. Through its 8 F, Pu shares edges with 4 Sr. That count leaves out K.", "The magnetic order is undecided, since the lowest states are too close to rank with confidence.", "An order of the f orbitals shifts atoms by up to 0.03 Å, which is averaged out in the structure that is given. Before that averaging, Pu has 8 F (6 at 2.27 and 2 at 2.30 Å).", "Occupations of the f shells' natural orbitals, out of 1 for each spin, with U = 1 eV on Pu: Pu, majority 0.99 × 4, 0.15, 0.07 × 2 and minority 0.12, 0.06 × 2, 0.05, 0.04 × 3. These 5f orbitals are found without spin–orbit coupling, which would mix them, so the real states are combinations of them.", "The electrons with a U may settle in several states, and this is the lowest that a search found in this cell. The orbitals with a U have less symmetry than the starting structure, and the atoms were free to follow.", "The band gap is indirect, from Γ to the zone-boundary point k = (0.5, 0, 0.5). Both edges of the gap belong to the majority spin. The least direct gap within one spin lies at Γ. Here k is in the reciprocal axes of the conventional cell."]}, "run_times": {"relaxation_and_ground_state": ["The learned potential PET-OMat, first guess at the structure, which DFT may not use (12 atoms): 8 s on 4 vCPUs (Intel Xeon).", "r²SCAN+U single point, 12 runs (spin-polarised): from 33 s (12 atoms, 32 k-points, light settings) to 2.4 min (12 atoms, 60 k-points) on 4 vCPUs (Intel Xeon), summing to 13 min.", "r²SCAN+U single point, 2 runs (24 atoms, 24 k-points, spin-polarised, light settings): 27 to 35 s each on 16 vCPUs (Intel Xeon).", "r²SCAN+U search for the lowest filling of the orbitals, 3 runs (12 atoms, spin-polarised, light settings): from 30 s to 3.0 min (both of those: 18 k-points) on 4 vCPUs (Intel Xeon), summing to 6.3 min.", "r²SCAN+U relaxation, 5 runs (spin-polarised): from 1.7 min (12 atoms, 60 k-points, 5 steps) to 4.7 min (24 atoms, 100 k-points, 2 steps) on 16 vCPUs (Intel Xeon), summing to 13 min.", "r²SCAN+U single point with band energies, 2 runs (12 atoms, 200 k-points, spin-polarised): 83 s (bands at 107 k-points) and 98 s (bands at 32 k-points) on 16 vCPUs (Intel Xeon).", "r²SCAN+U single point with band energies (12 atoms, 32 k-points, bands at 13 k-points, spin-polarised): 72 s on 4 vCPUs (Intel Xeon).", "r²SCAN+U+SOC single point with band energies, 2 runs (12 atoms, 32 k-points): 1.9 min (bands at 13 k-points) and 6.2 min (with a search for the band edges over many further k-points) on 16 vCPUs (Intel Xeon).", "Together these used 8.1 vCPU-hours."]}}